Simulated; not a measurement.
{"formula": "Rb3ReBr2F6", "space_group": "C2/m", "property": "band gap", "method": {"name": "HSE06, without phonons or spin–orbit coupling", "program": "dft", "known_error": "In our one test on a magnet of a 4d or 5d metal HSE06's gap was about 2 eV wider than the measured one, and in 44 magnetic insulators of 3d metals it missed by 0.7 eV on average."}, "notes": ["Spin–orbit coupling, which is left out, may change this gap.", "The remaining notes are on the crystal's structure and ground state.", "The magnetic orders were compared without spin–orbit coupling, which is strong on Re, and can change which is lowest.", "r²SCAN can choose the wrong magnetic order, or give one to a crystal that really has none."], "caution": "The crystal's structure or ground state is in some doubt; see the notes after the results.", "values": {"band_gap_eV": 1.49, "gap_type": "direct", "valence_top_at": "Γ", "conduction_bottom_at": "Γ", "least_direct_gap_eV": 1.49, "band_gap_with_spin_orbit_eV": null}, "structure": {"cell": {"a": 16.564, "b": 7.918, "c": 5.306, "beta": 91.22}, "sites": [["Rb", "2a", 0, 0, 0], ["Rb", "4f", 0.25, 0.25, 0.5], ["Re", "2d", 0, 0.5, 0.5], ["Br", "4i", 0.1965, 0, 0.9971], ["F", "4i", 0.3832, 0, 0.5189], ["F", "8j", 0.0071, 0.3298, 0.7445]], "relaxed_in": "r²SCAN", "starting_structure": "a calculated one from the Alexandria database"}, "ground_state": {"method": "r²SCAN", "program": "dft", "energy_above_hull_meV_per_atom": 72, "band_gap_eV": 0.49, "band_gap_with_spin_orbit_eV": 0.52, "magnetic_order": "ferromagnetic", "kind_of_order_is_decided_in_this_method": false}, "notes_on_the_results": {"notes": ["Both edges belong to the majority spin.", "HSE06 with spin–orbit coupling isn't set up here for magnets. The change that the coupling makes in r²SCAN would leave a gap of 1.52 eV, but what it does to this partly filled shell there needn't hold in HSE06.", "The remaining notes are on the crystal's structure and ground state.", "The magnetic order is undecided, since the lowest states are too close to rank with confidence."]}, "run_times": {"this_property": ["HSE06 single point with band energies (12 atoms, 32 k-points, bands at 2 k-points, spin-polarised): 52 s on 16 vCPUs (Intel Xeon)."]}}